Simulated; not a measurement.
{"formula": "In2SnSe3", "space_group": "P2_1/m", "property": "refractive index and optical absorption", "method": {"name": "r²SCAN+rVV10 by independent particles, moved to HSE06's gap, without excitons, local fields, phonons or spin–orbit coupling", "program": "dft", "known_error": "In our tests on 54 crystals with direct gaps over 1.2 eV, it missed the refractive index measured below the gap by 3% on average, while Abbe numbers were about a quarter too high, and absorption near the edge was often only half the measured."}, "notes": ["Local fields would lower the index and the absorption most for light polarised perpendicular to its layers. In our tests on four layered semiconductors, that index less the one within the layers was 0.2 to 0.6 too high, so a large birefringence may be half the real one, and a small one many times too small or of the wrong sign.", "Coordinates of k are in the reciprocal axes of the conventional cell."], "caution": "Some of these results are doubtful; see the notes after them.", "values": {"refractive_index_at_long_wavelengths": 3.64, "electronic_permittivity": 13.2, "refractive_index_at_589_nm": 3.71, "refractive_index_at_589_nm_by_polarisation": {"at 21° from a": 3.2, "at 26° from c": 3.98, "along b": 4.08}, "birefringence_at_long_wavelengths": 0.662, "birefringence_at_589_nm": 0.878, "abbe_number": null, "onset_of_direct_absorption_at_1_per_μm_eV": 0.92, "onset_above_band_gap_eV": 0.12, "onset_of_direct_absorption_at_10_per_μm_eV": 1.44, "direct_absorption_at_589_nm_per_μm": 24, "efficiency_of_an_ideal_solar_cell_0.5_μm_thick_by_direct_absorption_percent": 24.4}, "structure": {"cell": {"a": 6.539, "b": 4.17, "c": 12.653, "beta": 95.7}, "sites": [["In", "2e", 0.0118, 0.25, 0.3613], ["In", "2e", 0.0562, 0.25, 0.1235], ["Sn", "2e", 0.4267, 0.25, 0.6635], ["Se", "2e", 0.1787, 0.25, 0.917], ["Se", "2e", 0.4381, 0.25, 0.2037], ["Se", "2e", 0.755, 0.25, 0.5395]], "relaxed_in": "r²SCAN+rVV10", "starting_structure": "a calculated one from the Alexandria database"}, "ground_state": {"method": "r²SCAN+rVV10", "program": "dft", "energy_above_hull_meV_per_atom": 121, "magnetic_order": "none"}, "notes_on_the_results": {"notes": ["Every transition is moved up by 0.27 eV, which makes the least direct gap 0.90 eV, as in HSE06. The band gap in HSE06 is 0.81 eV, and without phonons nothing is absorbed between the two.", "The transition across r²SCAN+rVV10's least direct gap, at a point near k = (0.42, 0, −0.44), is allowed: its Kane energy 2|p|²/m is 1.03 eV, as a mean over polarisations.", "Some polarisation reaches 1 per μm at 0.90 eV, and at 1.27 eV all of them do, a spread of 0.38 eV. The first polarisation lies at 15° from a and the last along b, 90° apart.", "Up to 8 eV, the mean ε₂, smoothed by 0.1 eV, has peaks of 9.6 at 1.6 eV and 14 at 2.8 eV.", "Light of 589 nm lies above the direct gap, so the index there is the real part of a complex one, which we haven't tested and which can change fast with the wavelength. The mean index rises by 0.3540 from 656 to 486 nm, for an Abbe number of 7.6, which doesn't count, since the crystal absorbs at or near those wavelengths.", "Sunlight (AM1.5G) offers 54.1 mA/cm² above the band gap of 0.81 eV, of which a film 500 nm thick on a mirror, with no reflection at its front, absorbs 50.9 by direct transitions. With only the radiative loss of a perfect absorber with that gap, a film's efficiency would be 24.4%.", "The onsets share the error of HSE06's gap. In our tests on 27 semiconductors to which it gave under 1 eV, HSE06 missed the measured gap by 0.2 eV on average.", "The remaining notes are on the crystal's structure and ground state.", "At its size, the gap in r²SCAN+rVV10 is typically 20 to 40% too narrow, by our tests, and can be under half the real one."]}, "run_times": {"this_property": ["HSE06 single point with band energies (12 atoms, 48 k-points, bands at 6 k-points): 27 s on 32 vCPUs (AMD EPYC).", "r²SCAN+rVV10 single point with independent-particle optics (12 atoms, 96 k-points, 48-point k-mesh for the optics, 149 bands, k·p interpolation between the k-points): 31 s on 16 vCPUs (AMD EPYC).", "r²SCAN+rVV10 single point with independent-particle optics (12 atoms, 96 k-points, 1 k-point for the optics, 20 empty bands): 18 s on 16 vCPUs (AMD EPYC).", "Together these used 27 vCPU-minutes."]}}